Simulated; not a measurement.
{"formula": "NiPt2Te4", "space_group": "C2/m", "property": "orbital make-up of the electronic states", "method": {"name": "r²SCAN, with Löwdin's projections of the states", "program": "our DFT code", "known_error": "In our tests on 61 crystals, our DFT code and VASP agreed within 0.05 eV on a centre and 1 point on a share nine times in ten, but another choice of orbitals often changes a share by 10 to 60% of itself, and typically moves a centre by 0.1 eV, or by 0.3 for an early metal's d and 0.7 for a metal's p."}, "notes": ["Our DFT code projects the states on free atoms' orbitals, made orthogonal by Löwdin's method, and our own script averages over energy, so counts and shares are approximate.", "A shell's centre is the mean energy of the middle 80% of its filled states, over all its element's atoms, and its marks are the means around their 10% and 90% points. Its count includes its share of the bonds, so a formally empty shell has one too.", "Energies are from the Fermi level, and states are counted down to −12 eV, or −17 for Te 5s and Te 5p. A shell may have gaps between its marks, so its centre is a mean and needn't be a level. Weight in a distant band can pull a mark far out, and the centre too.", "Densities of states are of both spins, and are converged to about 5%, except beside narrow peaks and in dips. Those at the Fermi level are averaged over about 0.1 eV, so beside a steep edge they take in its tail.", "The rest of the states lies in shells that aren't named, such as most elements' outer s, or in no orbital, as between the atoms. Most metals' empty p shells aren't projected on, so their neighbours' counts and shares take in part of that weight.", "These states are calculated without spin–orbit coupling, which would split Pt 5d and Te 5p."], "structure": {"cell": {"a": 12.909, "b": 4.126, "c": 7.012, "beta": 122.54}, "sites": [["Ni", "2a", 0, 0, 0], ["Pt", "4i", 0.2549, 0, 0.2455], ["Te", "4i", 0.1182, 0, 0.7836], ["Te", "4i", 0.3752, 0, 0.7113]], "relaxed_in": "r²SCAN", "starting_structure": "a calculated one from the Alexandria database"}, "values": {"filled_shells": {"Ni 3d": {"electrons_per_atom": 8.9, "centre_eV": -1.74, "lower_mark_eV": -3.5, "upper_mark_eV": -0.7}, "Pt 5d": {"electrons_per_atom": 8.8, "centre_eV": -4.02, "lower_mark_eV": -5.8, "upper_mark_eV": -2.0}, "Te 5s": {"electrons_per_atom": 1.9, "centre_eV": -12.19, "lower_mark_eV": -13.4, "upper_mark_eV": -6.6}, "Te 5p": {"electrons_per_atom": 4.1, "centre_eV": -4.2, "lower_mark_eV": -6.7, "upper_mark_eV": -1.0}}, "states_at_the_fermi_level_per_eV_per_atom": 0.45, "mean_states_per_eV_per_atom_in_ranges_from_the_fermi_level": {"−1.5 to 0 eV": 0.72, "−0.3 to 0 eV": 0.5, "0 to 0.3 eV": 0.54, "0 to 1.5 eV": 0.56}, "shares_at_the_fermi_level_percent": {"Te 5p": 51, "Pt 5d": 20, "Ni 3d": 18, "Te 5s": 5, "the rest": 5}, "states_at_the_fermi_level_per_eV_per_atom_of_its_element": {"Ni 3d": 0.57, "Pt 5d": 0.32, "Te 5s": 0.04, "Te 5p": 0.4}}, "ground_state": {"method": "r²SCAN", "program": "our DFT code", "energy_above_hull_meV_per_atom": 104, "magnetic_order": "none"}, "notes_on_the_results": {"notes": ["Within 1.5 eV of the Fermi level the density of states, per eV and atom and averaged over about 0.1 eV, is highest (1.28) at the lower end of that range. Within 1.5 eV of the Fermi level it is lowest (0.45) at the Fermi level."]}, "run_times": {"this_property": ["Our DFT code, r²SCAN single point with density of states (7 atoms, 10×10×10 k-mesh, 18×18×18 k-mesh for the density of states): 95 s on 16 vCPUs (Intel Xeon)."]}}